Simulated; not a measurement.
{"formula": "Gd2Cu2In", "space_group": "P4/mbm", "property": "surface energy and work function", "of": {"face": "(2 0 1)", "termination": "Cu, with Gd at 0.23 Å beneath it as cut"}, "method": {"name": "r²SCAN on a slab", "program": "dft", "known_error": "In our r²SCAN tests on four faces of Fe and Ni, work functions were 0.25 to 1.0 eV too low, and Fe's mean surface energy matched measurement; other magnets' are untested."}, "notes": ["The slab was started in the crystal's magnetic order, and no other was tried at the face.", "The surface stress is rough: in our test on one face of a metal, it went from 0.8 to 1.9 N/m with the mesh and the thickness.", "The moments are sizes, for each element's outermost atoms, however deep those lie. Each is within a sphere whose radius is about 0.4 of its atom's shortest bond, so a change in that bond at the face changes the value by that alone.", "The cut breaks 14.9 Gd–Cu (2.92 to 2.95 Å), 9.9 Gd–In (3.37 Å), 5.0 Cu–In (2.99 Å) and 2.5 Gd–Gd (3.68 Å) bonds per nm², for the two new faces together.", "The slab is bare and stoichiometric. A learned potential (PET-OMat, with Tb for Gd) chose its cut and starting positions, from which r²SCAN relaxed it. A reconstruction may have been missed, and no other thickness was tried.", "The remaining notes are on the crystal's structure and ground state.", "r²SCAN can choose the wrong magnetic order in a metal."], "structure": {"cell": {"a": 7.494, "c": 3.845}, "sites": [["Gd", "4g", 0.1738, 0.6738, 0], ["Cu", "4h", 0.3809, 0.8809, 0.5], ["In", "2b", 0, 0, 0.5]], "relaxed_in": "r²SCAN", "starting_structure": "a calculated one from the Open Quantum Materials Database", "slab": {"atoms": 40, "thickness_A": 10.7, "surface_cell": {"a": 7.49, "b": 10.74, "gamma": 90.0}}}, "values": {"surface_energy_J_per_m2": 1.09, "work_function_eV": 3.39, "tensile_surface_stress_averaged_over_directions_N_per_m": 0.9, "outer_atoms_move_out_from_slab_middle_A": {"Cu": -0.28}, "moment_within_spheres_of_topmost_atoms_μB": {"Gd": 7.21}, "their_moment_within_spheres_in_the_crystal_μB": {"Gd": 7.17}}, "ground_state": {"method": "r²SCAN", "program": "dft", "energy_above_hull_meV_per_atom": 0, "magnetic_order": "ferromagnetic"}, "run_times": {"this_property": ["The learned potential PET-OMat, first guess at the structure, which DFT may not use (10 atoms): 11 s on 4 vCPUs (AMD EPYC).", "The learned potential PET-OMat, screening and relaxations of candidate slabs, 3 runs (at most 96 atoms): from 42 s (1 face) to 3.3 min (11 faces) on 16 vCPUs (AMD EPYC), summing to 5.2 min.", "r²SCAN relaxation in a fixed cell, 5 runs (spin-polarised, cell with vacuum): from 73 s (20 atoms, 40 k-points, 4 steps) to 5.5 min (40 atoms, 20 k-points, 6 steps) on 16 vCPUs, summing to 15 min.", "r²SCAN single point, 9 runs (spin-polarised): from 41 s (10 atoms, 1,170 k-points) to 3.6 min (40 atoms, 48 k-points, cell with vacuum) on 16 vCPUs, summing to 18 min.", "Together these used 10 vCPU-hours.", "These runs were for 5 cuts of its faces together."]}}